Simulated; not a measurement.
{"formula": "Ag2InBS4", "space_group": "I-4", "property": "point defect", "of": {"defect": "S on In's site"}, "method": {"name": "HSE06 supercell at one k-point, with the atoms held where r²SCAN left them after a search in PBEsol, and corrected for its size", "program": "VASP 6.6.1, with our DFT code for the band gap and the permittivities, and pydefect 0.10.1 for the correction", "known_error": "This sort of defect wasn't checked systematically, but donors' levels deeper than 0.1 eV were 0.3 eV from measured ones on average, and anion vacancies' 0.5 eV; it binds localised holes less deeply than our study in r²SCAN, by up to 2 eV in the widest gaps."}, "notes": ["Charges from +3 to −3 were calculated, in a supercell of 48 atoms whose images lie 10.3 Å apart. There, at one mean-value k-point, away from Γ, VASP relaxed 27 defect structures with PBEsol, and then, with r²SCAN, the best at each charge that the defect held. A relaxation stops, often at its first step in the second functional, once it is predicted to gain under 4 meV more in the first or 8 meV in the second, and that gain is counted. One that runs out of steps may have up to 50 meV left. The size correction (after Kumagai and Oba) uses a static permittivity of 9.6 to 10.1 by axis.", "The remaining notes are on the crystal's structure and ground state.", "r²SCAN puts Cu's and Ag's filled d levels too high, so such a compound's gap is typically 0.6 to 1.1 eV too narrow, and can close."], "caution": "Some of these results are doubtful; see the notes after them.", "values": {"host_band_gap_eV": 2.15, "stable_charges": [0, -1, -3], "further_charges_may_be_stable": true, "transition_levels": [{"charges": "0/-1", "above_valence_band_eV": 0.71, "below_conduction_band_eV": 1.44}, {"charges": "-1/-3", "above_valence_band_eV": 1.74, "below_conduction_band_eV": 0.41}]}, "structure": {"cell": {"a": 5.657, "c": 10.108}, "sites": [["Ag", "2a", 0, 0, 0], ["Ag", "2c", 0, 0.5, 0.25], ["In", "2b", 0, 0, 0.5], ["B", "2d", 0, 0.5, 0.75], ["S", "8g", 0.1993, 0.2954, 0.6437]], "relaxed_in": "r²SCAN", "starting_structure": "a calculated one, made by putting other elements into a structure from the Materials Project or the Crystallography Open Database and relaxing it with the learned potential PET-OMat"}, "ground_state": {"method": "r²SCAN", "program": "our DFT code", "energy_above_hull_meV_per_atom": 23, "magnetic_order": "none"}, "notes_on_the_results": {"notes": ["VASP then ran HSE06 on five of the defect's structures and on the perfect cell, with the atoms held. Those are the states that were stable in r²SCAN or might become so, and the hybrid hasn't tested any other charge. The valence-band top is the perfect cell's highest level, moved by r²SCAN's step from its k-point to the true top, and the gap of 2.1 eV is HSE06's by our DFT code.", "As the Fermi level rises through the gap, the defect's charge goes from 0 to −1, then −3. (0/−1) lies 0.71 eV above the valence-band top and 1.44 eV below the conduction-band bottom. (−1/−3) lies 1.74 eV above the valence-band top and 0.41 eV below the conduction-band bottom. It takes more than one electron at once (negative U), and there the charge −2 lies 0.29 eV higher. No positive state was found to be stable in the gap (but no starting structure put a second hole into the first one's distortion).", "Counting from the valence-band top, the study from r²SCAN's energies, in the same gap, has (0/−1) at 0.73 eV; (−1/−3) at 1.66 eV. That study's energy at a charge of 0 isn't plain r²SCAN's, whose self-interaction tends to spread a carrier. The trapped hole's energy is taken from its orbital, as calculated in the same structure without that carrier.", "At a charge of 0, with one unpaired electron and 48% of the atoms' spin on one S, it has 2 S at 2.06 to 2.12 Å, where In had 4 S at 2.48 Å (of which 2 S are now 3.01 to 3.14 Å away), and lies 0.8 Å off the site. At a charge of −1, it has 2 S at 2.11 Å, where In had 4 S at 2.48 Å (of which 2 S are now 3.09 to 3.21 Å away), and lies 0.9 Å off the site. At a charge of −3, it has 1 S at 2.07 Å and 1 Ag at 2.47 Å, where In had 4 S at 2.48 Å (of which 3 S are now 3.10 to 3.90 Å away), and lies 2.0 Å off the site, and 2 Ag atoms have moved 1.6 to 2.2 Å off their sites.", "With self-interaction taken out, the study in r²SCAN traps a hole 0.73 eV from the valence-band top, at a charge of 0. Methods can differ by half an eV or more on such a carrier, even on one structure.", "At a charge of −3 it has moved so far that it is really an interstitial beside a vacancy. Only the nearest neighbours are listed, so longer bonds may be left out."]}, "run_times": {"this_property": ["Our DFT code, r²SCAN single point (8 atoms, 4×4×4 k-mesh): 4 s on 4 vCPUs (AMD EPYC 9R45).", "Our DFT code, HSE06 single point with band energies (8 atoms, 5×5×5 k-mesh, bands at 2 k-points): 61 s on 16 vCPUs (AMD EPYC).", "Our DFT code, r²SCAN single point with band energies (8 atoms, 5×5×5 k-mesh, bands at 4 k-points): 8 s on 4 vCPUs (AMD EPYC).", "Our DFT code, r²SCAN DFPT Γ-point phonons, permittivity and Born charges with their ground state (8 atoms, 5×5×5 k-mesh, further k-points of its own for the field's response): 37 s on 16 vCPUs (AMD EPYC).", "pydefect, finite-size charge corrections, 39 runs: 1 to 3 s each on 4 vCPUs, summing to 83 s.", "Its runs, timed or not, include those on the perfect crystal, and the semilocal search for the defect's structures."]}}